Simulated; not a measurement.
{"formula": "Cu2RhGa", "space_group": "F-43m", "property": "Bader charges", "method": {"name": "r²SCAN, with Bader's analysis of the density", "program": "our DFT code", "known_error": "In our tests on over 100 crystals, our DFT code's and VASP's mean charges of an element differed by 0.01 e in the median, and by about 0.3 e at most, in perchlorates, where our DFT code's match a calculation with all the electrons."}, "notes": ["Sites are numbered by element in the order of the structure's list, and are given only where an element's atoms differ by 0.05 e or more.", "A Bader charge is not an oxidation state: in a salt it's usually smaller, and in an alloy it also counts how the atoms share the space.", "Our own script averages the atoms' charges, and gives any maximum of the density on a bond between two like atoms of a non-metal or metalloid to those atoms.", "Electrons between the atoms, as in an electride, count as an atom's unless the density has a maximum there."], "structure": {"cell": {"a": 5.875}, "sites": [["Cu", "4a", 0, 0, 0], ["Cu", "4c", 0.25, 0.25, 0.25], ["Rh", "4b", 0.5, 0.5, 0.5], ["Ga", "4d", 0.75, 0.75, 0.75]], "relaxed_in": "r²SCAN", "starting_structure": "a calculated one from the Open Quantum Materials Database"}, "values": {"mean_charges_e": {"Cu": 0.09, "Rh": -0.65, "Ga": 0.47}, "charges_of_unlike_sites_e": {"Cu1": 0.06, "Cu2": 0.11}, "mean_basin_volumes_Å3": {"Cu": 11.3, "Rh": 16.4, "Ga": 11.7}}, "ground_state": {"method": "r²SCAN", "program": "our DFT code", "energy_above_hull_meV_per_atom": 97, "magnetic_order": "none"}, "run_times": {"this_property": ["Our DFT code, r²SCAN single point with Bader charges (4 atoms, 16×16×16 k-mesh): 39 s on 4 vCPUs (Intel Xeon)."]}}